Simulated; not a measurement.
{"series": "A free film of a compound in the phase polar orthorhombic (Pca2₁) with (001) faces, 6 layers of cations thick, in a 1×2 cell, at its crystal's own lattice, with 2 × (OH⁻ added on the polarisation's positive face and H⁺ added on its negative one) in the cell, doped with 1 × (2 Sm for the host's cation and 1 O vacancy) in the cell", "what_changes": "the compound", "about": "These values are gathered from the members' own records, and the series may have further members that aren't given here. A pair of members is compared in the methods that have both. The methods disagree on it if two put it in opposite orders, each by more than any stated margin, and it's otherwise too close to tell if one is within that margin. Signs are counted likewise. A percentage is null where the mean size is within the margin. Agreement between methods doesn't show that they're right.", "quantities": [{"quantity": "the segregation energy from the middle to the top layer, in eV for each atom of the first-named dopant", "methods_and_checks": ["Single points, in VASP unless another code is named, on r²SCAN+rVV10 structures that the learned potential PET-MAD searched, at 0 K with static nuclei. One-shot HSE06 is HSE06's energy and levels on r²SCAN+rVV10's orbitals, without self-consistency. Each member is in the lowest form that was found to keep its phase and its dopants' depth, and their sites in those needn't be alike. r²SCAN+rVV10's segregation energies, against 4 estimated from annealed surfaces (Y in ZrO2 and Al2O3, Ca in MgO and Mg in Al2O3): 143% off on average (our mark is 50%), and 3 are too large in size; 4 of 4 have the right sign. This missed our marks. Their trends across dopants, and the solution energies, are unchecked. A search with twice the effort, from another seed, found a lower form, by over 0.05 eV a cell, in 3 of 35 of the dopants' depths that keep their phase. The largest gain was 1.05 eV a cell, or 70% of their mean solution energy."], "members": [{"member": "HfO2", "note": "Its record lists doubts. With the dopants in the middle, the bonds of a face's layer change by 0.49 Å, though the film passes our mark, so the values that count from it include that rearrangement. Its top is the polarisation's negative face.", "r²SCAN+rVV10": -0.551, "r²SCAN": -0.494, "PBEsol": -0.423, "LDA": -0.479, "one-shot HSE06": -0.429}, {"member": "ZrO2", "note": "Its record lists doubts. With the dopants in the middle, the bonds of a face's layer change by 0.50 Å, though the film passes our mark, so the values that count from it include that rearrangement. Its top is the polarisation's negative face.", "r²SCAN+rVV10": -0.444, "r²SCAN": -0.37, "PBEsol": -0.366, "LDA": -0.501, "one-shot HSE06": -0.349}, {"member": "Hf0.5Zr0.5O2", "note": "Its record lists doubts. With the dopants in the middle, the bonds of a face's layer change by 0.48 Å, though the film passes our mark, so the values that count from it include that rearrangement. Its top is the polarisation's negative face.", "r²SCAN+rVV10": -0.496, "r²SCAN": -0.438, "PBEsol": -0.4, "LDA": -0.459, "one-shot HSE06": -0.392}], "agreement": {"margin": 0.03, "all methods": {"on_each_member's_sign": {"agree": 3, "disagree": 0}, "on_each_pair's_order": {"agree": 0, "disagree": 1, "too_close_to_tell": 2}}, "r²SCAN against r²SCAN+rVV10": {"on_each_member's_sign": {"agree": 3, "disagree": 0}, "on_each_pair's_order": {"agree": 3, "disagree": 0}, "mean_difference": 0.063, "mean_absolute_difference_as_percent_of_the_mean_size": 12.7, "mean_absolute_difference_in_changes_between_members_as_percent_of_their_mean_size": 15.9}, "PBEsol against r²SCAN+rVV10": {"on_each_member's_sign": {"agree": 3, "disagree": 0}, "on_each_pair's_order": {"agree": 2, "disagree": 0, "too_close_to_tell": 1}, "mean_difference": 0.101, "mean_absolute_difference_as_percent_of_the_mean_size": 20.3, "mean_absolute_difference_in_changes_between_members_as_percent_of_their_mean_size": 46.7}, "LDA against r²SCAN+rVV10": {"on_each_member's_sign": {"agree": 3, "disagree": 0}, "on_each_pair's_order": {"agree": 0, "disagree": 1, "too_close_to_tell": 2}, "mean_difference": 0.0173, "mean_absolute_difference_as_percent_of_the_mean_size": 11.1, "mean_absolute_difference_in_changes_between_members_as_percent_of_their_mean_size": 120.6}, "one-shot HSE06 against r²SCAN+rVV10": {"on_each_member's_sign": {"agree": 3, "disagree": 0}, "on_each_pair's_order": {"agree": 3, "disagree": 0}, "mean_difference": 0.107, "mean_absolute_difference_as_percent_of_the_mean_size": 21.5, "mean_absolute_difference_in_changes_between_members_as_percent_of_their_mean_size": 25.2}}}, {"quantity": "the segregation energy from the middle to the bottom layer, in eV for each atom of the first-named dopant", "methods_and_checks": ["Single points, in VASP unless another code is named, on r²SCAN+rVV10 structures that the learned potential PET-MAD searched, at 0 K with static nuclei. One-shot HSE06 is HSE06's energy and levels on r²SCAN+rVV10's orbitals, without self-consistency. Each member is in the lowest form that was found to keep its phase and its dopants' depth, and their sites in those needn't be alike. r²SCAN+rVV10's segregation energies, against 4 estimated from annealed surfaces (Y in ZrO2 and Al2O3, Ca in MgO and Mg in Al2O3): 143% off on average (our mark is 50%), and 3 are too large in size; 4 of 4 have the right sign. This missed our marks. Their trends across dopants, and the solution energies, are unchecked. A search with twice the effort, from another seed, found a lower form, by over 0.05 eV a cell, in 3 of 35 of the dopants' depths that keep their phase. The largest gain was 1.05 eV a cell, or 70% of their mean solution energy."], "members": [{"member": "HfO2", "note": "Its record lists doubts. With the dopants in the middle, the bonds of a face's layer change by 0.49 Å, though the film passes our mark, so the values that count from it include that rearrangement. Its top is the polarisation's negative face.", "r²SCAN+rVV10": -0.511, "r²SCAN": -0.465, "PBEsol": -0.353, "LDA": -0.358, "one-shot HSE06": -0.346}, {"member": "ZrO2", "note": "Its record lists doubts. With the dopants in the middle, the bonds of a face's layer change by 0.50 Å, though the film passes our mark, so the values that count from it include that rearrangement. Its top is the polarisation's negative face.", "r²SCAN+rVV10": -0.411, "r²SCAN": -0.377, "PBEsol": -0.277, "LDA": -0.293, "one-shot HSE06": -0.284}, {"member": "Hf0.5Zr0.5O2", "note": "Its record lists doubts. With the dopants in the middle, the bonds of a face's layer change by 0.48 Å, though the film passes our mark, so the values that count from it include that rearrangement. Its top is the polarisation's negative face.", "r²SCAN+rVV10": -0.495, "r²SCAN": -0.45, "PBEsol": -0.35, "LDA": -0.368, "one-shot HSE06": -0.343}], "agreement": {"margin": 0.03, "all methods": {"on_each_member's_sign": {"agree": 3, "disagree": 0}, "on_each_pair's_order": {"agree": 2, "disagree": 0, "too_close_to_tell": 1}}, "r²SCAN against r²SCAN+rVV10": {"on_each_member's_sign": {"agree": 3, "disagree": 0}, "on_each_pair's_order": {"agree": 2, "disagree": 0, "too_close_to_tell": 1}, "mean_difference": 0.0417, "mean_absolute_difference_as_percent_of_the_mean_size": 8.8, "mean_absolute_difference_in_changes_between_members_as_percent_of_their_mean_size": 12.0}, "PBEsol against r²SCAN+rVV10": {"on_each_member's_sign": {"agree": 3, "disagree": 0}, "on_each_pair's_order": {"agree": 2, "disagree": 0, "too_close_to_tell": 1}, "mean_difference": 0.146, "mean_absolute_difference_as_percent_of_the_mean_size": 30.8, "mean_absolute_difference_in_changes_between_members_as_percent_of_their_mean_size": 24.0}, "LDA against r²SCAN+rVV10": {"on_each_member's_sign": {"agree": 3, "disagree": 0}, "on_each_pair's_order": {"agree": 2, "disagree": 0, "too_close_to_tell": 1}, "mean_difference": 0.133, "mean_absolute_difference_as_percent_of_the_mean_size": 28.1, "mean_absolute_difference_in_changes_between_members_as_percent_of_their_mean_size": 35.0}, "one-shot HSE06 against r²SCAN+rVV10": {"on_each_member's_sign": {"agree": 3, "disagree": 0}, "on_each_pair's_order": {"agree": 2, "disagree": 0, "too_close_to_tell": 1}, "mean_difference": 0.148, "mean_absolute_difference_as_percent_of_the_mean_size": 31.3, "mean_absolute_difference_in_changes_between_members_as_percent_of_their_mean_size": 38.0}}}, {"quantity": "the solution energy in the middle, against the dopants' and the host's own compounds, in eV for each atom of the first-named dopant", "methods_and_checks": ["Single points, in VASP unless another code is named, on r²SCAN+rVV10 structures that the learned potential PET-MAD searched, at 0 K with static nuclei. One-shot HSE06 is HSE06's energy and levels on r²SCAN+rVV10's orbitals, without self-consistency. Each member is in the lowest form that was found to keep its phase and its dopants' depth, and their sites in those needn't be alike. r²SCAN+rVV10's segregation energies, against 4 estimated from annealed surfaces (Y in ZrO2 and Al2O3, Ca in MgO and Mg in Al2O3): 143% off on average (our mark is 50%), and 3 are too large in size; 4 of 4 have the right sign. This missed our marks. Their trends across dopants, and the solution energies, are unchecked. A search with twice the effort, from another seed, found a lower form, by over 0.05 eV a cell, in 3 of 35 of the dopants' depths that keep their phase. The largest gain was 1.05 eV a cell, or 70% of their mean solution energy."], "members": [{"member": "HfO2", "note": "Its record lists doubts. With the dopants in the middle, the bonds of a face's layer change by 0.49 Å, though the film passes our mark, so the values that count from it include that rearrangement. Its top is the polarisation's negative face.", "r²SCAN+rVV10": -0.061, "r²SCAN": -0.068, "PBEsol": -0.123, "LDA": -0.177, "one-shot HSE06": -0.116}, {"member": "ZrO2", "note": "Its record lists doubts. With the dopants in the middle, the bonds of a face's layer change by 0.50 Å, though the film passes our mark, so the values that count from it include that rearrangement. Its top is the polarisation's negative face.", "r²SCAN+rVV10": -0.058, "r²SCAN": -0.065, "PBEsol": -0.132, "LDA": -0.171, "one-shot HSE06": -0.122}, {"member": "Hf0.5Zr0.5O2", "note": "Its record lists doubts. With the dopants in the middle, the bonds of a face's layer change by 0.48 Å, though the film passes our mark, so the values that count from it include that rearrangement. Its top is the polarisation's negative face.", "r²SCAN+rVV10": -0.042, "r²SCAN": -0.048, "PBEsol": -0.109, "LDA": -0.153, "one-shot HSE06": -0.098}], "agreement": {"margin": 0.03, "all methods": {"on_each_member's_sign": {"agree": 3, "disagree": 0}, "on_each_pair's_order": {"agree": 0, "disagree": 0, "too_close_to_tell": 3}}, "r²SCAN against r²SCAN+rVV10": {"on_each_member's_sign": {"agree": 3, "disagree": 0}, "on_each_pair's_order": {"agree": 0, "disagree": 0, "too_close_to_tell": 3}, "mean_difference": -0.00667, "mean_absolute_difference_as_percent_of_the_mean_size": 12.4, "mean_absolute_difference_in_changes_between_members_as_percent_of_their_mean_size": null}, "PBEsol against r²SCAN+rVV10": {"on_each_member's_sign": {"agree": 3, "disagree": 0}, "on_each_pair's_order": {"agree": 0, "disagree": 0, "too_close_to_tell": 3}, "mean_difference": -0.0677, "mean_absolute_difference_as_percent_of_the_mean_size": 126.1, "mean_absolute_difference_in_changes_between_members_as_percent_of_their_mean_size": null}, "LDA against r²SCAN+rVV10": {"on_each_member's_sign": {"agree": 3, "disagree": 0}, "on_each_pair's_order": {"agree": 0, "disagree": 0, "too_close_to_tell": 3}, "mean_difference": -0.113, "mean_absolute_difference_as_percent_of_the_mean_size": 211.2, "mean_absolute_difference_in_changes_between_members_as_percent_of_their_mean_size": null}, "one-shot HSE06 against r²SCAN+rVV10": {"on_each_member's_sign": {"agree": 3, "disagree": 0}, "on_each_pair's_order": {"agree": 0, "disagree": 0, "too_close_to_tell": 3}, "mean_difference": -0.0583, "mean_absolute_difference_as_percent_of_the_mean_size": 108.7, "mean_absolute_difference_in_changes_between_members_as_percent_of_their_mean_size": null}}}, {"quantity": "the solution energy in the top layer, against the dopants' and the host's own compounds, in eV for each atom of the first-named dopant", "methods_and_checks": ["Single points, in VASP unless another code is named, on r²SCAN+rVV10 structures that the learned potential PET-MAD searched, at 0 K with static nuclei. One-shot HSE06 is HSE06's energy and levels on r²SCAN+rVV10's orbitals, without self-consistency. Each member is in the lowest form that was found to keep its phase and its dopants' depth, and their sites in those needn't be alike. r²SCAN+rVV10's segregation energies, against 4 estimated from annealed surfaces (Y in ZrO2 and Al2O3, Ca in MgO and Mg in Al2O3): 143% off on average (our mark is 50%), and 3 are too large in size; 4 of 4 have the right sign. This missed our marks. Their trends across dopants, and the solution energies, are unchecked. A search with twice the effort, from another seed, found a lower form, by over 0.05 eV a cell, in 3 of 35 of the dopants' depths that keep their phase. The largest gain was 1.05 eV a cell, or 70% of their mean solution energy."], "members": [{"member": "HfO2", "note": "Its record lists doubts. With the dopants in the middle, the bonds of a face's layer change by 0.49 Å, though the film passes our mark, so the values that count from it include that rearrangement. Its top is the polarisation's negative face.", "r²SCAN+rVV10": -0.612, "r²SCAN": -0.562, "PBEsol": -0.546, "LDA": -0.655, "one-shot HSE06": -0.545}, {"member": "ZrO2", "note": "Its record lists doubts. With the dopants in the middle, the bonds of a face's layer change by 0.50 Å, though the film passes our mark, so the values that count from it include that rearrangement. Its top is the polarisation's negative face.", "r²SCAN+rVV10": -0.502, "r²SCAN": -0.434, "PBEsol": -0.498, "LDA": -0.672, "one-shot HSE06": -0.47}, {"member": "Hf0.5Zr0.5O2", "note": "Its record lists doubts. With the dopants in the middle, the bonds of a face's layer change by 0.48 Å, though the film passes our mark, so the values that count from it include that rearrangement. Its top is the polarisation's negative face.", "r²SCAN+rVV10": -0.538, "r²SCAN": -0.485, "PBEsol": -0.509, "LDA": -0.612, "one-shot HSE06": -0.489}], "agreement": {"margin": 0.03, "all methods": {"on_each_member's_sign": {"agree": 3, "disagree": 0}, "on_each_pair's_order": {"agree": 1, "disagree": 1, "too_close_to_tell": 1}}, "r²SCAN against r²SCAN+rVV10": {"on_each_member's_sign": {"agree": 3, "disagree": 0}, "on_each_pair's_order": {"agree": 3, "disagree": 0}, "mean_difference": 0.057, "mean_absolute_difference_as_percent_of_the_mean_size": 10.4, "mean_absolute_difference_in_changes_between_members_as_percent_of_their_mean_size": 16.4}, "PBEsol against r²SCAN+rVV10": {"on_each_member's_sign": {"agree": 3, "disagree": 0}, "on_each_pair's_order": {"agree": 2, "disagree": 0, "too_close_to_tell": 1}, "mean_difference": 0.033, "mean_absolute_difference_as_percent_of_the_mean_size": 6.0, "mean_absolute_difference_in_changes_between_members_as_percent_of_their_mean_size": 56.4}, "LDA against r²SCAN+rVV10": {"on_each_member's_sign": {"agree": 3, "disagree": 0}, "on_each_pair's_order": {"agree": 1, "disagree": 1, "too_close_to_tell": 1}, "mean_difference": -0.0957, "mean_absolute_difference_as_percent_of_the_mean_size": 17.4, "mean_absolute_difference_in_changes_between_members_as_percent_of_their_mean_size": 115.5}, "one-shot HSE06 against r²SCAN+rVV10": {"on_each_member's_sign": {"agree": 3, "disagree": 0}, "on_each_pair's_order": {"agree": 2, "disagree": 0, "too_close_to_tell": 1}, "mean_difference": 0.0493, "mean_absolute_difference_as_percent_of_the_mean_size": 9.0, "mean_absolute_difference_in_changes_between_members_as_percent_of_their_mean_size": 31.8}}}, {"quantity": "the change in the top's vacuum level over the bottom's, with the dopants in the top layer, in eV", "methods_and_checks": ["Single points, in VASP unless another code is named, on r²SCAN+rVV10 structures that the learned potential PET-MAD searched, at 0 K with static nuclei. One-shot HSE06 is HSE06's energy and levels on r²SCAN+rVV10's orbitals, without self-consistency. Each member is in the lowest form that was found to keep its phase and its dopants' depth, and their sites in those needn't be alike. It hasn't been checked against measurements. A search with twice the effort, from another seed, found a lower form, by over 0.05 eV a cell, in 3 of 35 of the dopants' depths that keep their phase. The largest gain was 1.05 eV a cell, or 70% of their mean solution energy. With hydrogen on the faces, the levels depend on which of several nearly tied arrangements is lowest. In 33 of our first 94 watered films with several forms, those within 0.1 eV of each other differed by over 0.5 eV in the vacuum's step, and by up to 1.9 eV, or 30% of an ionisation energy. A doped film often has several nearly tied forms, and which is lowest can change the vacuum's step by 1 eV, or as much as its whole size."], "members": [{"member": "HfO2", "note": "Its record lists doubts. With the dopants in the middle, the bonds of a face's layer change by 0.49 Å, though the film passes our mark, so the values that count from it include that rearrangement. Its top is the polarisation's negative face.", "r²SCAN+rVV10": 0.78, "r²SCAN": 0.78, "PBEsol": 0.76, "LDA": 0.78}, {"member": "ZrO2", "note": "Its record lists doubts. With the dopants in the middle, the bonds of a face's layer change by 0.50 Å, though the film passes our mark, so the values that count from it include that rearrangement. Its top is the polarisation's negative face.", "r²SCAN+rVV10": 0.08, "r²SCAN": 0.07, "PBEsol": 0.1, "LDA": 0.13}, {"member": "Hf0.5Zr0.5O2", "note": "Its record lists doubts. With the dopants in the middle, the bonds of a face's layer change by 0.48 Å, though the film passes our mark, so the values that count from it include that rearrangement. Its top is the polarisation's negative face.", "r²SCAN+rVV10": 0.73, "r²SCAN": 0.73, "PBEsol": 0.71, "LDA": 0.73}], "agreement": {"margin": 0.05, "all methods": {"on_each_member's_sign": {"agree": 3, "disagree": 0}, "on_each_pair's_order": {"agree": 2, "disagree": 0, "too_close_to_tell": 1}}, "r²SCAN against r²SCAN+rVV10": {"on_each_member's_sign": {"agree": 3, "disagree": 0}, "on_each_pair's_order": {"agree": 2, "disagree": 0, "too_close_to_tell": 1}, "mean_difference": -0.00333, "mean_absolute_difference_as_percent_of_the_mean_size": 0.6, "mean_absolute_difference_in_changes_between_members_as_percent_of_their_mean_size": 1.4}, "PBEsol against r²SCAN+rVV10": {"on_each_member's_sign": {"agree": 3, "disagree": 0}, "on_each_pair's_order": {"agree": 2, "disagree": 0, "too_close_to_tell": 1}, "mean_difference": -0.00667, "mean_absolute_difference_as_percent_of_the_mean_size": 3.8, "mean_absolute_difference_in_changes_between_members_as_percent_of_their_mean_size": 5.7}, "LDA against r²SCAN+rVV10": {"on_each_member's_sign": {"agree": 3, "disagree": 0}, "on_each_pair's_order": {"agree": 2, "disagree": 0, "too_close_to_tell": 1}, "mean_difference": 0.0167, "mean_absolute_difference_as_percent_of_the_mean_size": 3.1, "mean_absolute_difference_in_changes_between_members_as_percent_of_their_mean_size": 7.1}}}]}